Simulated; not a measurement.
{"formula": "MgSe", "space_group": "R3m", "property": "surface energy and band edges", "of": {"face": "(1 0 -1 1)", "terminations": ["Se, with Mg at 0.30 Å, Se at 0.80 Å, Mg at 1.11 Å and Se at 1.61 Å beneath it as cut", "Mg, with Se at 0.30 Å, Mg at 0.80 Å, Se at 1.11 Å and Mg at 1.61 Å beneath it as cut"]}, "method": {"name": "r²SCAN+rVV10 on a slab", "program": "dft"}, "notes": ["The cut breaks 6.9 Mg–Se (2.56 to 2.57 Å) bonds per nm², for the two new faces together.", "The slab's two sides differ, so its energy and stress are their means, and any pair of numbers is in the order of the terminations.", "The slab is bare and stoichiometric. A learned potential (PET-OMat) chose its cut.", "The remaining notes are on the crystal's structure and ground state.", "The gap in r²SCAN+rVV10 is typically 20 to 30% too narrow, by our tests."], "caution": "Some of these results are doubtful; see the notes after them.", "structure": {"cell": {"a": 4.202, "c": 30.66}, "sites": [["Mg", "3a", 0, 0, 0], ["Mg", "3a", 0, 0, 0.2218], ["Mg", "3a", 0, 0, 0.4443], ["Se", "3a", 0, 0, 0.0838], ["Se", "3a", 0, 0, 0.3058], ["Se", "3a", 0, 0, 0.5281]], "relaxed_in": "r²SCAN+rVV10", "starting_structure": "a calculated one from the Alexandria database", "slab": {"atoms": 36, "thickness_A": 21.7, "surface_cell": {"a": 4.2, "b": 10.5, "gamma": 101.5}}}, "values": {"mean_surface_energy_J_per_m2": null, "ionisation_energy_eV": null, "electron_affinity_eV": null}, "ground_state": {"method": "r²SCAN+rVV10", "program": "dft", "energy_above_hull_meV_per_atom": 20, "magnetic_order": "none"}, "notes_on_the_results": {"notes": ["As cut, the slab has an electric field inside, from a polar cut or from charge that passes between its sides, and it wasn't relaxed. Another termination of this face needn't have one. Such a field tilts a slab's levels, and makes its energy depend on its thickness. So its figures are unreliable, and none is given as a value.", "The remaining notes are on the crystal's structure and ground state.", "The crystal lies 20 meV per atom above another structure of this formula, a measured one (COD 9008673) in space group Fm-3m."], "on_the_method": {"known_error": "None applies, since it gives no value."}}, "run_times": {"this_property": ["The learned potential PET-OMat, first guess at the structure, which DFT may not use (6 atoms): 10 s on 4 vCPUs (AMD EPYC).", "The learned potential PET-OMat, screening and relaxations of candidate slabs, 4 runs (at most 128 atoms): from 62 s (1 face) to 6.9 min (14 faces) on 16 vCPUs, summing to 10 min.", "r²SCAN+rVV10 relaxation in a fixed cell, 6 runs (cell with vacuum): from 23 s (30 atoms, 8 k-points, 5 steps) to 3.0 min (72 atoms, 4 k-points, 11 steps) on 16 vCPUs (AMD EPYC), summing to 5.8 min.", "r²SCAN+rVV10 single point, 17 runs: from 16 s (30 atoms, 6 k-points, cell with vacuum) to 3.4 min (72 atoms, 42 k-points, cell with vacuum) on 16 vCPUs (AMD EPYC), summing to 15 min.", "r²SCAN+rVV10 single point, 6 runs: from 9 s (6 atoms, 72 k-points) to 34 s (30 atoms, 6 k-points, cell with vacuum) on 4 vCPUs (AMD EPYC), summing to 2.0 min.", "r²SCAN+rVV10 single point with band energies, 3 runs (cell with vacuum): from 65 s (48 atoms, 6 k-points, bands at 17 k-points) to 2.2 min (72 atoms, 6 k-points, bands at 14 k-points) on 16 vCPUs (AMD EPYC), summing to 4.4 min.", "r²SCAN+rVV10 single point with band energies, 2 runs (6 atoms, bands at 1 k-point): 6 s (49 k-points) and 6 s (50 k-points) on 4 vCPUs (AMD EPYC).", "HSE06 single point, 4 runs: from 8 s (6 atoms, 49 k-points) to 2.1 min (48 atoms, 4 k-points, cell with vacuum) on 16 vCPUs (AMD EPYC), summing to 4.2 min.", "Together these used 11 vCPU-hours.", "These runs were for 5 cuts of its faces together."]}}